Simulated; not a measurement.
{"material": "amorphous SiO₂/largely crystalline HfO₂ with an oxide layer of 50% Lu and 50% Pa", "family": "dipole layers between amorphous silica and largely crystalline hafnia", "design": {"dopant": "Lu", "codopant": "Pa", "share": 50}, "added_cations_1e14_per_cm2": {"Lu": 3.63, "Pa": 3.63}, "method": "Learned potentials made this structure. NEP89 quenched the two films, and PET-MAD relaxed them, and then, with every mass set to 25 u, melted the middle of the stack at 5000 K, held it at 3200 K for 4.5 ps, cooled it to 1400 K in 9 ps and then to 100 K, and relaxed it. r²SCAN at 500 eV (PAW, Γ point, dipole correction) then relaxed it for up to 12 steps, towards 0.12 eV/Å. Atoms tagged 0 stayed where the potentials put them, and those tagged 2 moved as one body. The undoped stacks' and crystalline oxides' values were calculated beforehand in the DFT code, with the same PAW files. A threshold shift is the vacuum step of a blank, which is the same stack with a layer of HfO₂, less this stack's.", "check_against_measurements": "This method missed its check: for six elements, differences between mean shifts were 0.32 V off, where 0.25 was allowed and predicting no change gives 0.44. That supports a large change's direction, and not its size. The other quantities are unchecked. No measured shift was compared for Lu. No measured shift was compared for Pa.", "limits": "There is no silicon channel, gate metal or fixed charge, and the layer was put at the interface by hand. The potentials have no explicit long-range electrostatics. PET-MAD's energies favour large dipoles more than r²SCAN's do, so it probably exaggerates differences between layers. The slab's free faces can set its gap. The melt's height is fixed by an assumed volume for each oxide, which the added thickness mostly repeats.", "note": "This is one small glass. Its step scatters from glass to glass by 0.6 to 1.2 V, depending on the layer, so only the mean of many is a prediction. A state's shares are as the DFT code divides it among the atoms, and another division would give other shares.", "zero_of_the_shifts": "The blank only adds HfO₂ to HfO₂, which should shift nothing, yet its vacuum step lies 0.26 ± 0.05 V from that of the stack with no layer, for an unknown cause. So the zero of these shifts is unsure by about that much, and those from the blank were mostly more negative than the measured ones.", "threshold_shift_of_all_cells_V": {"mean": 0.011, "standard_error": 0.061, "cells": 128, "mean_from_the_stack_with_no_layer": 0.276}, "r2SCAN": {"vacuum_step_hafnia_less_silica_eV": -2.069, "slab_gap_eV": 2.593, "highest_filled_state_shares": {"Si": 0.02, "O": 0.92, "Hf": 0.0, "Pa": 0.0, "Lu": 0.05}, "lowest_empty_state_shares": {"Si": 0.0, "O": 0.09, "Hf": 0.0, "Pa": 0.9, "Lu": 0.0}, "threshold_shift_V": 0.047, "largest_force_left_eV_per_angstrom": 0.105, "dopants": {"Lu": {"effective_coordination_number": 5.28, "oxygen_bond_angstrom": 2.19, "share_of_its_oxygens_on_Si": 0.48, "share_of_its_oxygens_on_Hf": 0.38}, "Pa": {"effective_coordination_number": 5.17, "oxygen_bond_angstrom": 2.177, "share_of_its_oxygens_on_Si": 0.32, "share_of_its_oxygens_on_Hf": 0.47}}, "Si_O_Si_bridges": 42, "oxygens_on_one_Si": 12, "O_O_bonds": 0}, "structure_from_the_learned_potentials": {"cell_angstrom": [10.5, 10.5, 30.0], "elements": "Si O Si O Si O Si Si O O O Si O Si O O O Si O O O O Si O Si O O O O Si O O O O O O Si Si Si Si Si O O O O O Si O O O O O O O O O Si O O O Si Si O O O Si O Si O O Si Si O O Hf Hf O O Hf O Hf O O O O Hf Hf O Hf O Hf O O Hf O O O O O Hf O Hf O O O O Hf O O O O Hf O O Hf O O Hf Hf O O Hf O Hf Hf O Hf O O O Hf O O O Hf O O O O O O Hf Hf O Pa O O O O O O O O O Lu O Pa O O Pa Pa Lu Lu O Lu O O O", "tags": "010100001111110111111101100110010010111010000111100000100001010011010010121221122121122112221112211121211111221211112211122212121221221222121222111111111111111111111111", "positions_angstrom": [[3.743, 9.258, 7.536], [5.024, 4.348, 10.803], [0.996, 9.025, 6.694], [5.798, 1.806, 11.13], [5.669, 6.847, 7.702], [3.729, 0.395, 7.749], [1.188, 6.043, 6.375], [9.689, 3.949, 6.144], [6.036, 6.96, 15.338], [0.16, 4.483, 14.791], [9.52, 3.847, 12.619], [8.711, 1.218, 9.6], [1.613, 7.983, 10.966], [2.082, 7.749, 12.576], [6.398, 7.084, 9.127], [5.008, 0.262, 14.408], [0.438, 2.125, 11.087], [9.245, 4.695, 13.998], [0.107, 4.56, 10.212], [7.508, 8.537, 13.613], [7.465, 1.224, 13.138], [5.726, 1.116, 16.743], [3.985, 4.706, 6.496], [4.368, 8.918, 16.857], [2.887, 3.169, 12.551], [5.349, 4.508, 5.57], [6.988, 3.467, 7.404], [8.323, 2.344, 10.739], [1.013, 6.924, 13.448], [10.188, 5.199, 8.809], [9.614, 4.097, 7.771], [4.128, 3.914, 13.31], [8.946, 6.193, 9.094], [3.477, 3.138, 6.735], [1.616, 4.122, 12.272], [4.702, 2.614, 8.816], [7.19, 2.177, 11.909], [7.668, 7.166, 12.796], [4.713, 2.779, 10.417], [4.295, 1.884, 7.432], [6.295, 4.812, 11.683], [2.595, 9.152, 6.387], [4.532, 5.652, 7.747], [8.241, 4.316, 5.438], [0.747, 9.041, 8.305], [3.541, 7.091, 12.641], [1.488, 9.442, 14.891], [8.786, 6.198, 13.471], [7.986, 7.532, 11.228], [8.18, 1.117, 6.4], [0.695, 7.567, 6.028], [9.844, 1.242, 8.409], [0.072, 10.287, 6.206], [0.232, 5.026, 5.557], [1.551, 10.425, 10.319], [2.716, 5.594, 5.971], [6.854, 4.629, 6.253], [5.634, 1.477, 6.62], [7.288, 1.22, 8.811], [6.811, 3.612, 12.637], [9.772, 1.103, 6.758], [0.233, 3.655, 11.544], [5.046, 8.304, 7.199], [3.22, 8.6, 8.929], [7.413, 5.091, 10.587], [7.683, 6.553, 9.97], [6.85, 6.189, 6.762], [1.764, 8.956, 9.652], [0.929, 5.877, 7.986], [10.278, 2.436, 5.96], [0.316, 0.503, 11.206], [7.044, 1.832, 7.315], [3.612, 6.245, 18.899], [3.031, 2.965, 22.549], [10.358, 1.009, 19.3], [1.782, 6.457, 24.135], [5.885, 4.712, 24.559], [1.842, 8.274, 16.051], [3.854, 9.846, 20.383], [0.635, 4.708, 24.562], [1.782, 2.959, 24.135], [4.246, 1.312, 20.939], [8.28, 2.959, 22.55], [5.406, 3.968, 15.742], [1.822, 4.598, 20.197], [9.694, 8.207, 23.031], [7.032, 2.96, 24.136], [3.174, 2.743, 16.178], [3.033, 2.996, 20.441], [0.638, 8.208, 24.556], [4.444, 8.211, 23.031], [5.559, 9.961, 22.746], [4.352, 4.764, 20.962], [5.325, 1.424, 18.64], [0.156, 0.061, 12.707], [0.637, 1.21, 24.558], [8.279, 6.463, 22.549], [6.896, 2.248, 19.425], [8.733, 10.062, 18.798], [2.458, 9.481, 17.564], [3.078, 4.713, 24.508], [5.523, 6.128, 19.938], [0.308, 6.456, 22.746], [1.334, 4.482, 17.29], [4.356, 7.923, 20.914], [7.364, 8.196, 17.263], [7.748, 9.569, 20.413], [9.358, 8.322, 20.951], [0.31, 2.96, 22.745], [3.029, 9.959, 22.548], [2.223, 9.16, 13.49], [9.695, 4.708, 23.032], [0.46, 6.621, 19.596], [1.541, 1.667, 20.048], [0.251, 4.689, 18.879], [6.277, 6.16, 12.641], [8.329, 1.213, 24.507], [1.781, 9.958, 24.133], [9.289, 9.127, 16.896], [0.505, 10.205, 17.816], [5.843, 10.12, 19.766], [9.695, 1.21, 23.032], [5.887, 1.21, 24.561], [7.031, 6.46, 24.134], [8.194, 3.196, 20.451], [3.079, 8.21, 24.506], [2.38, 6.671, 20.332], [3.079, 1.212, 24.501], [7.128, 4.974, 20.504], [8.326, 4.711, 24.504], [4.444, 4.711, 23.032], [9.649, 4.664, 20.923], [8.33, 8.21, 24.508], [8.279, 9.961, 22.55], [8.758, 6.471, 20.367], [5.558, 2.96, 22.747], [3.03, 6.46, 22.549], [5.888, 8.213, 24.558], [2.51, 2.053, 13.668], [0.306, 9.959, 22.746], [2.115, 0.22, 15.735], [4.447, 1.21, 23.03], [7.033, 9.96, 24.137], [5.558, 6.462, 22.744], [5.01, 2.212, 14.894], [8.142, 4.481, 15.198], [10.088, 1.689, 15.088], [9.688, 2.846, 18.888], [3.302, 2.476, 11.137], [3.081, 5.762, 15.599], [9.346, 0.046, 10.522], [7.044, 7.626, 20.108], [8.84, 5.541, 18.477], [9.158, 1.164, 20.91], [8.879, 10.304, 13.737], [5.943, 5.593, 18.029], [1.262, 2.44, 15.466], [3.554, 0.303, 18.605], [10.362, 9.424, 15.094], [7.571, 6.059, 16.632], [6.006, 9.253, 15.772], [4.457, 5.959, 14.071], [1.05, 6.324, 15.437], [2.356, 8.689, 19.497], [3.805, 4.721, 17.25], [9.557, 7.162, 16.394], [7.985, 10.165, 15.78], [4.125, 3.055, 18.761]]}, "structure_after_r2SCAN": {"cell_angstrom": [10.5, 10.5, 30.0], "elements": "Si O Si O Si O Si Si O O O Si O Si O O O Si O O O O Si O Si O O O O Si O O O O O O Si Si Si Si Si O O O O O Si O O O O O O O O O Si O O O Si Si O O O Si O Si O O Si Si O O Hf Hf O O Hf O Hf O O O O Hf Hf O Hf O Hf O O Hf O O O O O Hf O Hf O O O O Hf O O O O Hf O O Hf O O Hf Hf O O Hf O Hf Hf O Hf O O O Hf O O O Hf O O O O O O Hf Hf O Pa O O O O O O O O O Lu O Pa O O Pa Pa Lu Lu O Lu O O O", "tags": "010100001111110111111101100110010010111010000111100000100001010011010010121221122121122112221112211121211111221211112211122212121221221222121222111111111111111111111111", "positions_angstrom": [[3.743, 9.258, 7.536], [4.837, 4.188, 10.862], [0.996, 9.025, 6.694], [5.672, 1.648, 11.121], [5.669, 6.847, 7.702], [3.729, 0.395, 7.749], [1.188, 6.043, 6.375], [9.689, 3.949, 6.144], [5.804, 6.432, 15.185], [-0.054, 4.021, 14.685], [9.418, 3.7, 12.435], [8.703, 1.089, 9.587], [1.584, 7.665, 10.784], [1.894, 7.367, 12.401], [6.398, 7.084, 9.127], [4.897, -0.225, 14.314], [0.336, 1.961, 10.974], [9.047, 4.324, 13.883], [0.115, 4.483, 10.172], [7.278, 8.269, 13.64], [7.163, 1.133, 13.262], [5.613, 0.601, 16.622], [3.985, 4.706, 6.496], [4.175, 8.424, 16.678], [2.698, 2.733, 12.459], [5.349, 4.508, 5.57], [6.988, 3.467, 7.404], [8.255, 2.037, 10.863], [0.737, 6.522, 13.139], [10.188, 5.199, 8.809], [9.614, 4.097, 7.771], [3.995, 3.305, 13.274], [8.946, 6.193, 9.094], [3.477, 3.138, 6.735], [1.577, 3.875, 12.22], [4.702, 2.614, 8.816], [7.043, 2.005, 11.92], [7.504, 6.909, 12.814], [4.589, 2.626, 10.409], [4.295, 1.884, 7.432], [6.204, 4.671, 11.542], [2.595, 9.152, 6.387], [4.532, 5.652, 7.747], [8.241, 4.316, 5.438], [0.747, 9.041, 8.305], [3.32, 6.682, 12.684], [1.224, 9.007, 14.692], [8.523, 5.877, 13.573], [7.961, 7.295, 11.299], [8.18, 1.117, 6.4], [0.695, 7.567, 6.028], [9.844, 1.242, 8.409], [0.072, 10.287, 6.206], [0.232, 5.026, 5.557], [1.499, 10.191, 10.492], [2.716, 5.594, 5.971], [6.854, 4.629, 6.253], [5.634, 1.477, 6.62], [7.288, 1.22, 8.811], [6.767, 3.511, 12.514], [9.772, 1.103, 6.758], [0.192, 3.505, 11.444], [5.046, 8.304, 7.199], [3.22, 8.6, 8.929], [7.256, 4.949, 10.386], [7.646, 6.456, 9.945], [6.85, 6.189, 6.762], [1.741, 8.827, 9.64], [0.929, 5.877, 7.986], [10.278, 2.436, 5.96], [0.197, 0.337, 11.21], [7.044, 1.832, 7.315], [3.331, 5.45, 18.737], [2.721, 2.179, 22.373], [10.036, 0.309, 19.085], [1.472, 5.671, 23.96], [5.576, 3.926, 24.383], [1.694, 7.778, 15.73], [3.588, 9.061, 20.191], [0.326, 3.922, 24.386], [1.473, 2.174, 23.96], [3.913, 0.531, 20.771], [7.971, 2.173, 22.374], [5.336, 3.57, 15.624], [1.529, 3.852, 20.064], [9.384, 7.422, 22.855], [6.723, 2.174, 23.96], [3.169, 2.135, 15.888], [2.768, 2.257, 20.25], [0.328, 7.422, 24.38], [4.135, 7.426, 22.855], [5.25, 9.175, 22.57], [4.06, 3.995, 20.797], [5.046, 0.672, 18.488], [-0.129, 0.018, 12.723], [0.328, 0.424, 24.382], [7.97, 5.677, 22.373], [6.568, 1.278, 19.534], [8.462, 9.313, 18.653], [2.235, 8.851, 17.359], [2.769, 3.927, 24.332], [5.236, 5.391, 19.793], [-0.002, 5.67, 22.57], [1.138, 3.405, 17.234], [4.044, 7.124, 20.746], [7.178, 7.515, 17.034], [7.464, 8.811, 20.241], [9.063, 7.545, 20.772], [0.0, 2.174, 22.569], [2.719, 9.173, 22.372], [1.892, 8.811, 13.251], [9.385, 3.922, 22.856], [0.189, 5.839, 19.386], [1.211, 1.048, 19.756], [-0.032, 3.878, 18.736], [6.106, 5.984, 12.521], [8.02, 0.427, 24.331], [1.471, 9.172, 23.957], [9.093, 8.455, 16.748], [0.25, 9.455, 17.676], [5.527, 9.286, 19.564], [9.385, 0.424, 22.856], [5.577, 0.424, 24.385], [6.721, 5.675, 23.958], [7.869, 2.424, 20.301], [2.77, 7.424, 24.33], [2.092, 5.897, 20.144], [2.769, 0.426, 24.325], [6.838, 4.192, 20.3], [8.017, 3.925, 24.328], [4.135, 3.925, 22.856], [9.363, 3.896, 20.742], [8.02, 7.424, 24.332], [7.969, 9.176, 22.374], [8.476, 5.7, 20.165], [5.249, 2.174, 22.571], [2.72, 5.674, 22.373], [5.578, 7.427, 24.382], [2.084, 1.625, 13.446], [-0.004, 9.173, 22.57], [1.805, -0.257, 15.608], [4.137, 0.424, 22.854], [6.723, 9.174, 23.961], [5.249, 5.676, 22.568], [5.049, 1.736, 14.775], [7.953, 3.934, 15.031], [9.816, 1.216, 15.276], [9.27, 2.122, 18.724], [3.161, 2.19, 10.997], [2.792, 5.128, 15.471], [9.331, -0.171, 10.386], [6.761, 6.865, 19.934], [8.577, 4.82, 18.268], [8.953, 0.389, 20.756], [8.709, 10.259, 13.92], [5.698, 4.974, 17.885], [1.101, 1.977, 15.359], [3.26, -0.361, 18.468], [10.106, 8.878, 14.912], [7.307, 5.425, 16.47], [5.837, 8.691, 15.579], [4.254, 5.394, 13.982], [0.837, 5.902, 15.107], [2.143, 7.922, 19.219], [3.646, 4.012, 17.066], [9.414, 6.519, 16.267], [7.77, 9.656, 15.825], [3.924, 2.341, 18.605]]}, "run_times": ["melt and quench of 2 cells with the learned potential PET-MAD, 64 runs (168 atoms): 2,762 to 5,632 s each on 4 vCPUs (AMD EPYC, Intel Xeon).", "r²SCAN relaxation, 128 runs (168 atoms): 359 to 2,607 s each on 16 vCPUs (AMD EPYC, Intel Xeon).", "HSE06 single point, 4 runs (168 atoms): 468 to 1,078 s each on 16 vCPUs (AMD EPYC, Intel Xeon)."]}